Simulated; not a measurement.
{"film": "amorphous In–Zn oxide (In:Zn = 1:1)", "defect": "one added H", "method": "Plane-wave PAW DFT in VASP 6.6.1, with the potentials In_d, Ga_d_GW, Zn, O and H, at 450 eV, in a periodic amorphous cell of about 72 metal atoms, made self-consistent at the one k-point (¼, ¼, ¼). Each run begins with a rough one in PBEsol, which in a charged cell gives a BRMIX warning, as it starts from neutral atoms. Every run is a single point at a structure that r²SCAN relaxed in our DFT code, in a cell that a learned potential had quenched. A defect's structure is a minimum from a search about one site. It needn't be the lowest there, nor its charge the stable one. The cell has one defect for about 100 O, and a uniform background cancels any charge. Its O are matched to the perfect film's by the least movement, which also names any vacant site, and a distance from the defect is from the nearest of that site and its H. r²SCAN and LAK are meta-GGAs, and HSE06 is a screened hybrid. A shift is a core electron's binding energy, as XPS sees it, less its element's mean in the perfect cell. An initial-state shift has no hole, and is that of the depth of r²SCAN's 1s level, for the metals too. A shift with the hole comes from the cost in total energy of taking an electron from one atom's O 1s, In 3d, Ga 2p or Zn 2p shell and out of the cell, while the valence electrons relax, without spin, and the atoms and the other core electrons are held. That cost less the 1s level's depth is set against its mean over eight O, or two atoms of that metal, drawn at random from the perfect cell, and the difference is added to the initial-state shift. A defect's cell is aligned with the perfect one on the levels of the half of the atoms that lie furthest from the defect. The atoms described are any hydroxyl's O, the nearest metal to any H on metal and, where electrons are trapped, the nearby metal or pair of metals whose spheres gain most s electrons in r²SCAN. Beside an H, those must also match the metals that hold the electrons in our DFT code. If that leaves no O or no metal, the most changed one is added, which is that within 4 Å whose 1s level the defect moves most, up or down. In, Ga and Zn count as bonded to O within 2.65, 2.35 and 2.5 Å, and to H within 2.45, 2.2 and 2.25, and H to O within 1.3.", "film's_making": "The film is modelled by 7 cubic, periodic and stoichiometric cells of 162 atoms, with no surface and no hydrogen of their own. A learned potential cooled each from a melt, at 10 K/ps from 1,900 to 700 K, at no pressure. 5 more of this film's cells were dropped for beginning to crystallise. r²SCAN relaxed the cells to zero pressure, though a cube keeps a shear stress of about 1 GPa, and aged them: it put a vacancy (neutral, and +2) or a proton at each O, or a hydride beside each metal atom, relaxed, undid that and relaxed again, and kept any form that was over 0.04 eV lower with no O–O or metal–metal bond. A wider search can still find lower ones. A sputtered or ALD film isn't made so, and its structure may differ.", "known_errors": "An initial-state shift can have the wrong sign beside a defect: in our first 450 or so defects, r²SCAN's hole added 0.4 to 1.0 eV at a hydroxyl, and took 0.3 to 1.0 eV from a metal with trapped electrons, 0.2 ± 0.1 from a hydride's metal and 0.1 ± 0.2 from an O beside a vacancy. Beside a charged defect that was alone, with no free carriers, the shifts would be roughly 0.2 eV higher for each positive charge and lower for each negative one, which can be 100% of them, and that isn't added. The few drawn atoms leave the zero of the shifts with a hole unsure by about 0.04 eV, or 8% of a shift of 0.5 eV. In five defects' cells, a cutoff of 600 eV or four k-points moved r²SCAN's shifts by at most 0.01 eV, or 2% of their mean size. Between gases, such shifts were within about 5% of those of PySCF with all electrons, though each metal had only two or three gases. No larger cell was tried, and no second code has repeated a film.", "lab_check": "Against hydroxyls' measured O 1s shifts in eight crystalline hydroxides and oxyhydroxides, r²SCAN's were 14% (0.16 eV) off on average, mostly too small, which passes our bar of 25%. LAK's and HSE06's were 12% off. In amorphous InGaZnO₄, ZnGa₂O₄ and ZnAl₂O₄, seven separations of O 1s from a metal's line, less the same in that metal's own oxide, were 92% (0.23 eV) off in r²SCAN, which misses that bar, though the sources themselves scatter by 0.1 to 0.3 eV. The shifts of metal–metal bonds in GaSe and InSe had the right sign and were 33% too small, but are too few for a test. No shift at a vacancy or a hydride was checked.", "series": "XPS shifts: added H atoms in amorphous In–Zn oxide (In:Zn = 1:1)", "cell": {"name": "cell 1, site 97", "atoms_with_no_defect": "In36 Zn36 O90", "side_Å": 12.82, "film's_density_g/cm³": 6.32}, "charge": "−1", "hydrogen_is": "H on metal", "atoms_within_4_Å_of_the_defect_or_described_below,_by_their_numbers_in_this_cell,_xyz_in_Å": "H 162: 0.00 0.00 0.00; Zn 57: -0.81 0.66 -1.26; Zn 37: 0.57 1.22 1.23; In 21: 0.69 -2.05 -1.45; O 90: 0.18 -2.56 0.52; O 97: 0.61 -0.28 -2.54; O 152: 2.20 1.48 -0.05; O 82: 0.53 -0.04 2.64; O 79: -1.41 2.05 1.04; O 92: -2.44 -0.75 1.13; In 20: -0.79 -1.54 2.20; O 103: -0.21 2.48 -1.72; O 161: -2.69 0.21 -1.54; Zn 43: -2.68 -1.67 -0.57; In 34: 1.95 1.37 -2.19; O 141: -1.44 -2.24 -2.02; In 24: -3.35 1.14 0.77; O 125: 1.15 3.01 1.96; In 25: -1.25 3.71 -0.24", "about_this_form": ["This form came from a search for H on metal, which usually isn't the lowest at this charge: in r²SCAN a hydroxyl beside a metal–metal bond is often lower.", "The film doesn't go back once this defect is undone, so its changes include a lasting rearrangement."], "atoms": [{"line": "O 1s of atom 103", "is": "the most changed O within 4 Å", "neighbours_(and_how_many_O_each_metal_has)": "Zn at 1.91 Å (4 O), Zn at 1.97 Å (3 O), In at 2.18 Å (5 O), In at 2.48 Å (6 O)", "from_the_defect_Å": 3.02, "in_the_perfect_film": "Zn at 1.87 Å (4 O), Zn at 2.00 Å (4 O), In at 2.23 Å (5 O), In at 2.40 Å (6 O)", "moved_from_there_Å": 0.24, "initial-state_shift_in_r²SCAN_eV": 0.18, "of_which_the_change_from_the_perfect_film_eV": 0.32, "shift_with_the_hole_eV": {"r²SCAN": 0.16, "LAK": 0.16, "HSE06": 0.13}}, {"line": "Zn 2p of atom 57", "is": "the nearest metal to an H on metal", "neighbours": "O at 1.96, 1.97 and 2.14 Å; H at 1.63 Å; nearest metal Zn at 2.90 Å", "from_the_defect_Å": 1.63, "in_the_perfect_film": "O at 1.95, 1.96, 2.00 and 2.04 Å; nearest metal Zn at 3.03 Å", "moved_from_there_Å": 0.24, "initial-state_shift_in_r²SCAN_eV": 0.64, "of_which_the_change_from_the_perfect_film_eV": 0.54, "shift_with_the_hole_eV": {"r²SCAN": 0.25, "LAK": 0.24, "HSE06": 0.19}}], "other_atoms_within_4_Å": {"columns": "the atom (and its neighbours), its distance from the defect in Å, its initial-state shift in r²SCAN, and the change in that from the perfect film, in eV", "rows": ["Zn 37 (4 O and 1 H, was 4 O) 1.82 -0.11 0.03", "In 21 (5 O) 2.61 0.21 0.19", "O 90 (In3Zn) 2.62 0.07 0.07", "O 97 (In3Zn, was In2Zn) 2.63 0.06 0.10", "O 152 (In2Zn2) 2.65 0.09 -0.08", "O 82 (InZn2) 2.70 -0.58 -0.22", "O 79 (In3Zn, was In2Zn2) 2.70 0.11 -0.03", "O 92 (In2Zn2) 2.79 -0.31 0.14", "In 20 (6 O) 2.80 -0.51 0.12", "O 161 (In2Zn3) 3.11 0.14 0.10", "Zn 43 (4 O) 3.21 0.04 0.15", "In 34 (6 O) 3.24 0.08 0.07", "O 141 (In2Zn2) 3.34 0.00 0.07", "In 24 (6 O) 3.63 -0.07 0.23", "O 125 (In2Zn, was In3Zn) 3.77 -0.31 -0.17", "In 25 (5 O) 3.92 -0.18 0.06"]}, "initial-state_shifts_in_r²SCAN_of_the_cell's_90_O": {"mean_change_from_the_perfect_film_of_the_10_within_4_Å_eV": 0.03, "greatest_eV": {"here": 0.55, "at_the_same_sites_in_the_perfect_film": 0.59}, "number_over_+0.8_eV": {"here": 0, "at_the_same_sites_in_the_perfect_film": 0}}, "rough_addition_to_the_shifts_beside_the_defect_if_it_were_alone,_with_no_background_or_free_carriers,_as_a_point_charge_in_the_film's_calculated_static_permittivity_eV": -0.18, "mean_seconds_for_one_hole_on_16_vCPUs,_with_the_last_two_starting_from_r²SCAN's_orbitals": {"the start in PBEsol": 220, "r²SCAN": 599, "LAK": 632, "HSE06": 2239}, "run_times": ["r²SCAN ground state, with core levels and field gradients, in VASP, 2 runs (162 to 163 atoms): 546 to 652 s each on 16 vCPUs (Intel Xeon).", "single points with a core hole in r²SCAN, then LAK, then HSE06, in VASP, 2 runs (163 atoms): 3,372 to 4,013 s each on 16 vCPUs (AMD EPYC).", "LAK ground state, with core levels and field gradients, in VASP (163 atoms): 655 s on 16 vCPUs (Intel Xeon).", "HSE06 ground state, with core levels and field gradients, in VASP (163 atoms): 2,359 s on 16 vCPUs (Intel Xeon)."]}